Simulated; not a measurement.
{"subject": "Diffusion of one Ru adatom on two layers of pseudomorphic Rh on Ru(0001)", "series": ["Adatoms on two layers of pseudomorphic Rh on Ru(0001), in which the adatom changes", "Ru adatoms on Ru(0001), with a pseudomorphic cap beneath them, in which the cap changes"], "substrate": "The cell has Rh₃₂Ru₄₈ and one adatom, in 10.76 × 10.76 Å at 60°, and is 24.0 Å high. It was cut from the hcp crystal (a = 2.691 Å in PBEsol, and r²SCAN+rVV10's c/a of 1.577), with close-packed rows along x, and its lowest 32 atoms are held. The added element's arrangement is a chosen model, begun on the sites that continue the metal's own stacking, and wasn't compared with others, such as mixed, clustered or misfitted ones. The clean slab was relaxed in each semilocal method, also from one random shake, which found nothing lower by over 0.02 eV. No other reconstruction was tried, whatever the real face does.", "method": {"PBEsol": "Plane-wave PAW in the DFT code, with a cutoff of 420 eV (the middle of a smooth one), 3 × 3 k-points centred on Γ, Gaussian smearing of 0.15 eV extrapolated to zero, and a dipole correction. Spin is collinear, with a free moment. Each site and saddle is converged to 0.03 eV/Å on DFT's own forces, and each saddle's DFT curvature along its path is negative or nearly zero, unless a doubt says otherwise. Forces had an SCF tolerance of 1e-6 eV an atom, which is looser than the default. Each energy had the default, and the program's search for lower electronic states. In a magnetic slab that search keeps the order of the slab's moments.", "r²SCAN+rVV10": "Converged in the same way at its own lattice constant (+0.2%), with a cutoff of 450 eV. Its points began at PBEsol's, and it had no search of its own for other sites or paths.", "RPBE": "Converged in the same way at its own lattice constant (+1.6%), with a cutoff of 420 eV. Its points began at PBEsol's, and it had no search of its own for other sites or paths.", "search": "The learned potential PET-MAD-S v1.6.0, corrected to this case's 11 PBEsol points, proposed the structures. From 6 unlike places it found 2 sites and traced 2 paths between sites, and 4 exchanges with one surface atom, of which DFT followed the lowest if it came within about 0.6 eV of the hops. Every energy here is DFT's, but which sites a saddle joins, and the stability of each point in other directions, rest on that corrected potential. An exchange that DFT didn't follow can still end far below the adatom's lowest site.", "left_out": "The energies have no zero-point or thermal part, and no spin–orbit coupling. The cell is neutral, and the surface has no defects but those named."}, "known_errors": ["No measurement on a strained, capped, alloyed or partly covered metal was compared. Against 87 measured barriers on flat faces, mostly of metals, r²SCAN+rVV10's median error is 26% (0.08 eV), more often too high than too low, which misses our mark of 20%. Between cases that share an adatom or a substrate and differ by over 0.1 eV, it has the right order in 169 of 186 pairs, with a mean error of 47% of the mean difference. The measurements have errors too, and those of different laboratories sometimes differ severalfold. On the 67 that all three have, the median errors are 25% in r²SCAN+rVV10, 26% in PBEsol and 19% in RPBE.", "Against 26 measured adsorption energies of metal atoms, nearly all on metals, r²SCAN+rVV10's median error is 26% (0.53 eV; always guessing the measured median gives 15%), and it binds too strongly in 21. That misses our mark of 10%.", "A harder search from other starts, begun on another potential, was made for 24 random cases of this sort. It changed none of 31 barriers by over 0.03 eV, and 2 more had a value in only one of the searches. Rearranged structures are only met by chance, and it met one over 0.1 eV below the usual search's lowest in 1 of those cases. In one its lowest site was 1.6 eV (20%) higher.", "In 15 random cases on flat metals, two more layers with a finer k-mesh and more vacuum changed barriers by a mean of 0.01 eV (2% of their mean size) and at most 0.03 eV, and adsorption energies by a mean of 0.04 eV (1% or less of their mean size) and at most 0.14 eV. In 1 case the larger cell gave no barrier. In one more the two cells' lowest sites were unlike structures, 2.8 eV apart.", "In 11 random cases on flat metals, a wider cell changed barriers by a mean of 0.01 eV (3% of their mean size) and at most 0.07 eV, and adsorption energies by a mean of 0.04 eV (1% of their mean size) and at most 0.11 eV. In one more the two cells' lowest sites were unlike structures, 1.1 eV apart."], "meanings": "An adsorption energy is from the clean slab and the free atom, and is negative where the atom binds. A barrier for hopping is the highest saddle on the lowest route that was found from the adatom's lowest site to a copy of it, less that site's energy. A structure counts as rearranged, and not as a site, if an atom of the slab has left its place, or if the adatom lies over 2 Å below where it would touch the slab from above (by covalent radii).", "doubts": ["Some of these results are doubtful; see the notes after them."], "energies_eV": {"barrier for hopping, in the easiest direction": {"PBEsol": 0.449, "r²SCAN+rVV10": 0.187, "RPBE": 0.319}, "adsorption energy": {"PBEsol": -5.822, "r²SCAN+rVV10": -4.833, "RPBE": -4.318}}, "agreement_between_methods": ["The barrier for hopping spans 0.262 eV among these 3 methods, or 82% of their mean size.", "The adsorption energy spans 1.504 eV among these 3 methods, or 30% of their mean size.", "They agree on the sign of each energy that more than one of them gives."], "rates_per_second": {"about": "At 25, 100, 250 and 400 °C, for crossing one copy of that saddle from the site that its barrier counts from, by transition-state theory with no tunnelling or recrossing. Every method takes PBEsol's prefactors, which treat the adatom alone, on a held slab, as a quantum harmonic oscillator. The prefactors haven't been checked against measurements, and an error of 0.1 eV in a barrier changes a rate 49-fold at 25 °C and 5.6-fold at 400 °C.", "hopping, in the easiest direction": {"prefactor": "4.2e12, 4.2e12, 4.2e12, 4.2e12 (from vibrations of 4.1, 4.1 and 6.3 THz at the site, and 4.5 and 5.8 THz across the saddle)", "PBEsol": "1.1e5, 3.6e6, 2.0e8, 1.8e9", "r²SCAN+rVV10": "2.9e9, 1.3e10, 6.6e10, 1.7e11", "RPBE": "1.7e7, 2.1e8, 3.5e9, 1.7e10", "fastest_over_slowest": "2.7e4, 3.5e3, 3.3e2, 92"}}, "routes_in_PBEsol": {"barrier for hopping, in the easiest direction": "Routes of this height span the whole plane. On the corrected potential one of them has 2 moves, of 1.6 and 1.6 Å, and advances by (-1.3, 2.3) Å."}, "sites_and_saddles_in_PBEsol": {"lowest site": {"place": "an hcp hollow (above an atom of the second layer)", "nearest_neighbours_A": "3 Rh at 2.33", "height_over_the_clean_slab's_outermost_atom_A": 1.61, "most_displaced_atom_of_the_slab": "Rh, by 0.19 Å", "adatom's_Bader_charge_e": 0.18, "adatom's_Hirshfeld_moment_muB": 0.0, "change_in_the_work_function_eV": -0.52, "atoms_around_the_adatom_A": "Ru 0.00 0.00 0.00; Rh 0.00 -1.74 -1.55; Rh 1.50 0.87 -1.55; Rh -1.50 0.87 -1.55; Rh 2.70 -1.56 -1.60; Rh -2.70 -1.56 -1.60; Rh 0.00 3.12 -1.60; Rh 0.00 0.00 -3.70"}, "saddle of the hop": {"energy_over_the_lowest_site_eV": 0.449, "place": "a bridge", "nearest_neighbours_A": "2 Rh at 2.31, 1 Rh at 2.68", "height_over_the_clean_slab's_outermost_atom_A": 1.73, "most_displaced_atom_of_the_slab": "Rh, by 0.19 Å", "adatom's_Bader_charge_e": 0.2, "adatom's_Hirshfeld_moment_muB": 1.5, "cell's_moment_muB": 1.97, "change_in_the_work_function_eV": -0.53, "adatom's_rough_share_of_the_motion_along_the_path": 0.87, "atoms_around_the_adatom_A": "Ru 0.00 0.00 0.00; Rh 0.90 -1.26 -1.72; Rh -0.64 1.40 -1.71; Rh -1.85 -1.07 -1.62; Rh 2.12 1.23 -1.65; Rh -0.54 -3.46 -1.72; Rh -3.27 1.26 -1.72; Rh 0.82 0.47 -3.86; Rh 3.53 -1.10 -1.74; Rh 0.81 3.61 -1.74"}, "other site 1": {"energy_over_the_lowest_site_eV": 0.274, "place": "an fcc hollow (above no atom of the second layer)", "nearest_neighbours_A": "3 Rh at 2.33", "height_over_the_clean_slab's_outermost_atom_A": 1.67, "most_displaced_atom_of_the_slab": "Rh, by 0.19 Å", "adatom's_Bader_charge_e": 0.18, "adatom's_Hirshfeld_moment_muB": 0.68, "cell's_moment_muB": 0.72, "change_in_the_work_function_eV": -0.51, "atoms_around_the_adatom_A": "Ru 0.00 0.00 0.00; Rh 1.49 -0.86 -1.58; Rh 0.00 1.72 -1.58; Rh -1.49 -0.86 -1.58; Rh 2.72 1.57 -1.66; Rh 0.00 -3.14 -1.66; Rh -2.72 1.57 -1.66; Rh 1.34 0.77 -3.81; Rh 0.00 -1.55 -3.81; Rh -1.34 0.77 -3.81"}}, "clean_surface": {"work_function_eV": {"PBEsol": 5.38, "r²SCAN+rVV10": 5.27, "RPBE": 5.06}, "top_layer's_d_band_centre_from_the_Fermi_level_eV": {"PBEsol": {"Rh": -1.79}}, "largest_Hirshfeld_moment_of_an_atom_muB": {"PBEsol": 0.0, "r²SCAN+rVV10": 0.75, "RPBE": 0.0}}, "free_atom": {"moment_muB": {"PBEsol": 4.0, "r²SCAN+rVV10": 4.0, "RPBE": 4.0}}, "notes_on_the_results": {"doubts": ["For the lowest site and saddle of the hop, the program warned in r²SCAN+rVV10 that it couldn't confirm the electronic state as the lowest.", "The methods give the adatom unlike spins at its lowest site, with 0.0 μB in PBEsol, 2.2 μB in r²SCAN+rVV10 and 1.2 μB in RPBE.", "The clean slab is magnetic in r²SCAN+rVV10 (up to 0.75 μB on an atom), but not in PBEsol and RPBE. That magnetism may be an error of the functional, which its values then carry."]}, "run_times": ["r²SCAN+rVV10 relaxation of a bulk metal in the DFT code (2 atoms): 12 s on 8 vCPUs (AMD EPYC).", "r²SCAN+rVV10 relaxation of a clean slab (80 atoms): 1,229 s on 16 vCPUs (AMD EPYC).", "PBEsol relaxation of a bulk metal in the DFT code (2 atoms): 8 s on 8 vCPUs (AMD EPYC).", "PBEsol relaxation of a clean slab, 2 runs (80 atoms): 46 to 273 s each on 16 vCPUs (AMD EPYC).", "search for sites and paths on the learned potential PET-MAD-S v1.6.0 (81 atoms): 380 s on 8 vCPUs (AMD EPYC).", "PBEsol single points that steer the search in the DFT code, 2 runs (81 atoms): 159 to 164 s each on 16 vCPUs (AMD EPYC).", "search for sites and paths on the learned potential PET-MAD-S v1.6.0, corrected to the DFT points so far, 2 runs (81 atoms): 208 to 240 s each on 8 vCPUs (AMD EPYC).", "PBEsol points that settle a minimum, and its search for lower states, in the DFT code, 2 runs (81 atoms): 473 to 887 s each on 16 vCPUs (AMD EPYC, Intel Xeon).", "PBEsol points that settle a saddle, and its search for lower states, in the DFT code (81 atoms): 546 s on 16 vCPUs (AMD EPYC).", "PBEsol single point of a clean slab, with the search for lower states, in the DFT code (80 atoms): 417 s on 16 vCPUs (AMD EPYC).", "PBEsol states of a free atom in the DFT code (1 atoms): 14 s on 8 vCPUs (AMD EPYC).", "PBEsol single points for the adatom's vibrations in the DFT code, 2 runs (81 atoms): 210 to 436 s each on 16 vCPUs (AMD EPYC).", "r²SCAN+rVV10 single point of a clean slab, with the search for lower states, in the DFT code (80 atoms): 517 s on 16 vCPUs (AMD EPYC).", "r²SCAN+rVV10 states of a free atom in the DFT code (1 atoms): 40 s on 8 vCPUs (AMD EPYC).", "r²SCAN+rVV10 points that settle a minimum, and its search for lower states, in the DFT code, 2 runs (81 atoms): 908 to 1,220 s each on 16 vCPUs (AMD EPYC).", "r²SCAN+rVV10 points that settle a saddle, and its search for lower states, in the DFT code (81 atoms): 1,571 s on 16 vCPUs (AMD EPYC).", "RPBE relaxation of a bulk metal in the DFT code (2 atoms): 8 s on 8 vCPUs (AMD EPYC).", "RPBE relaxation of a clean slab, 2 runs (80 atoms): 61 to 737 s each on 16 vCPUs (AMD EPYC).", "RPBE single point of a clean slab, with the search for lower states, in the DFT code (80 atoms): 1,004 s on 16 vCPUs (AMD EPYC).", "RPBE states of a free atom in the DFT code (1 atoms): 16 s on 8 vCPUs (AMD EPYC).", "RPBE points that settle a minimum, and its search for lower states, in the DFT code, 2 runs (81 atoms): 657 to 689 s each on 16 vCPUs (AMD EPYC).", "RPBE points that settle a saddle, and its search for lower states, in the DFT code (81 atoms): 649 s on 16 vCPUs (AMD EPYC)."]}